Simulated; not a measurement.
{"formula": "La2SbTe", "space_group": "P4/mmm", "property": "barrier to an atom's migration", "of": {"atom": "La", "mechanism": "interstitial", "path": "the easiest that leads in all three directions"}, "method": {"name": "r²SCAN+rVV10 in a supercell, on paths from nudged elastic bands in the learned potential PET-MAD", "program": "The DFT code, with UPET 0.3.1 and ASE 3.30 for the paths", "known_error": ""}, "notes": ["The barrier is the least energy, above the lowest form of one isolated interstitial, at which the hops that were found join into one network in three directions. The energy to make the interstitial, its binding to other defects, and zero-point motion are left out.", "The supercell has 64 atoms and repeats every 13.0 Å, with the crystal's lattice held. The interstitial is neutral, since the crystal is a metal.", "The potential's own figures and the hops' lengths come from structures that the learned potential PET-MAD relaxed and DFT didn't. The potential was trained on r²SCAN.", "Within one search, any second potential only recalculates the energies, with no atom moved, and its figures aren't given here.", "The search follows a limited number of forms and hops, and can miss a lower path.", "Fixed settings of the search for hops, unless a run says otherwise: BFGS relaxes the defect's forms to 0.015 eV/Å or for 150 steps, whichever comes first. Each hop is first relaxed halfway along, in up to 5 of the roomiest ways past the atoms in between. Only hops that may bear on a barrier, and a few more, get a band, by one of those ways. Another way gets one only if its middle lies below that band's top, so a lower way can be missed. A band starts with 5 to 9 images between its ends, and has springs of 1 eV/Å² and the improved tangent. FIRE moves it to 0.3 eV/Å or for 25 steps, and then, with its top image climbing and looser limits for the others, to 0.04 eV/Å or for 80 steps. A band that passes a resting place is split there. A top image that hasn't settled is then moved on its own, by BFGS. A hop is given up if its ends relax to other places, if over 0.12 eV/Å is left on its top image, or if an atom jumps over 2.2 Å between images. In a larger cell BFGS relaxes each form and saddle to 0.01 eV/Å or for 110 steps, with a saddle kept from moving along its unstable mode, or along its band if none is found. It counts as lost there if its fastest atom's distance to one of its 4 nearest neighbours changes by over 0.3 Å. Any band still running 120 minutes into the search is stopped, and so is any relaxation at 180 minutes.", "Fixed settings of the denser bands in PET-MAD: up to 12 hops that still have no saddle, and may decide the easiest path or the barrier that was asked for, get such bands from two starts, and keep the lower. Those have 7 to 35 images between their ends, whatever number the run has set, and springs of 5 eV/Å². FIRE moves them whole for up to 250 steps, and only then do their top images climb, by BFGS. They are given up 220 minutes into the search, and in this potential the search's other two limits on time are 180 minutes longer than usual.", "Fixed settings of DFT's correction of a hop: it takes up to 10 quasi-Newton steps, which start from the potential's force constants and move no atom over 0.2 Å. They end once the next is predicted to change the energy by under 0.02 eV, or 0.06 after the last that is allowed, and that change is added. A saddle whose first forces reach 0.15 eV/Å (rms) is also tested by a step off it, if any step is left.", "The values leave out spin–orbit coupling."], "caution": "Some of these results are doubtful; see the notes after them.", "structure": {"cell": {"a": 4.592, "c": 6.488}, "sites": [["La", "1a", 0, 0, 0], ["La", "1d", 0.5, 0.5, 0.5], ["Sb", "1b", 0, 0, 0.5], ["Te", "1c", 0.5, 0.5, 0]], "relaxed_in": "r²SCAN+rVV10", "starting_structure": "a calculated one from the Alexandria database"}, "values": {"barrier_in_all_three_directions_eV": 0.61, "hops_calculated_in_DFT": [{"between": "two like interstitial sites", "atoms_move_by_Å": [2.9, 2.9], "saddle_above_the_lowest_form_eV": 0.45}, {"between": "two like interstitial sites", "atoms_move_by_Å": [2.73, 2.73], "saddle_above_the_lowest_form_eV": 0.61}, {"between": "two like interstitial sites", "atoms_move_by_Å": [2.9, 2.9], "saddle_above_the_lowest_form_eV": 0.67}, {"between": "two like interstitial sites", "atoms_move_by_Å": [2.73, 2.72], "saddle_above_the_lowest_form_eV": 0.72}], "neighbours_of_the_atom_that_moves_farthest": {"at_the_limiting_saddle": "1 Te at 2.90 Å, 2 Sb at 3.05 Å and 1 La at 2.71 Å", "nearest_other_atom_there": "La at 3.59 Å", "nearest_Te_there_had_they_not_moved": "2.32 Å"}, "by_the_learned_potential_alone": {"barrier_in_all_three_directions_without_size_correction_eV": null, "energies_along_the_limiting_hop_without_size_correction_eV": [0.0, 0.15, 0.64, 0.9, 0.52, 0.12, 0.0], "limiting_hop_bows_by_Å": 0.4}}, "ground_state": {"method": "r²SCAN+rVV10", "program": "dft", "energy_above_hull_meV_per_atom": 0, "magnetic_order": "none"}, "notes_on_the_results": {"notes": ["As the potential relaxes it in this supercell, without DFT, the interstitial is at (0.00, 0.50, 0.27), with 2 Sb at 2.97 Å, 2 Te at 3.08 Å and 4 La at 2.97 to 3.08 Å.", "The barrier isn't corrected for the strain between the defect and its periodic copies, which is often worth 0.1 eV. The potential's correction, from a cell of 320 atoms (24.3 Å), wasn't applied, since the potential misses r²SCAN+rVV10's energy for a form or saddle here by over 0.2 eV. With the larger cell's energies, the potential's own barrier would go from 0.90 to 0.69 eV. No elastic band was run there, and its forms and saddles were only relaxed again, so one of them may have turned into another.", "On the potential's interstitial and saddle, r²SCAN+rVV10 found forces of 0.12 eV/Å (rms). Relaxing them in r²SCAN+rVV10 moved atoms by up to 0.14 Å. That took 2 steps for the interstitial and 2 steps for the saddle.", "Of 16 candidate hops, the potential has a finished band for 5. The search dropped 4 of the 16 beforehand, for lying over about 5 eV halfway or for sliding to another resting place. With no correction for the cell's size, it has the limiting hop's top at 0.90 eV. The lowest hop that this calculation left to the potential is one of 3.24 Å along ⟨110⟩, with its top at 1.05 eV. Those with no finished band include one in which 2 atoms move, by 2.90 and 2.90 Å, whose roughly relaxed middle lies at 1.56 eV.", "The easiest path, which crosses the crystal along a, or along a like direction in a separate row, takes 0.45 eV, by a calculation that rests partly on structures which only the potential relaxed.", "The potential's own barrier has no value, since the top of a hop that may decide the barrier changes from 0.75 to 0.27 eV between supercells of 64 and 320 atoms. Taken as they stand, its energies give 0.90 eV in this supercell."]}, "run_times": {"this_property": ["The learned potential PET-MAD, relaxations and nudged elastic bands for an interstitial's hops, then single points of the smaller cell in PET-OMat (65 atoms, at least 5 paths, minima and saddles relaxed again with 321 atoms): 2.5 min on 16 vCPUs (Intel Xeon).", "The learned potential PET-MAD, finite-difference Hessian to precondition DFT's steps, 5 runs (65 atoms): 36 to 65 s each on 4 vCPUs, summing to 4.0 min.", "r²SCAN+rVV10 single point, 15 runs (65 atoms, 32 k-points): 96 s to 6.6 min each on 16 vCPUs, summing to 46 min.", "Together these used 13 vCPU-hours."]}}